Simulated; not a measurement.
{"formula": "BaGa7", "space_group": "C2/m", "property": "plasma frequency and Fermi velocity", "method": {"name": "r²SCAN", "program": "The DFT code and BoltzTraP2 26.3.1", "known_error": "In our tests on 28 metals, its plasma frequencies missed the measured ones by 13% in the median and were mostly too high, most of all in the magnets Fe and FeSn, at 1.7 and 2.6 times the measured."}, "notes": ["BoltzTraP2 interpolated the bands from 2532 irreducible k-points. The sums over the Fermi surface are at 300 K, without spin–orbit coupling. The plasma frequency is Drude's, unscreened. All electrons are taken to have one mean free path λ, which isn't calculated. Correlations that make electrons heavier are left out."], "values": {"plasma_frequency_eV": 4.63, "rms_fermi_velocity_1e5_m_per_s": 8.34, "resistivity_times_mean_free_path_1e-16_ohm_m2": 20.8, "lowest_plasma_frequency_eV": 3.59, "highest_plasma_frequency_eV": 6.19, "resistivity_times_mean_free_path_along_best_axis_1e-16_ohm_m2": 13.0, "resistivity_times_mean_free_path_along_worst_axis_1e-16_ohm_m2": 31.4}, "structure": {"cell": {"a": 10.832, "b": 6.975, "c": 5.029, "beta": 113.71}, "sites": [["Ba", "2a", 0, 0, 0], ["Ga", "2b", 0, 0.5, 0], ["Ga", "4i", 0.2576, 0, 0.7258], ["Ga", "8j", 0.1322, 0.3186, 0.6428]], "relaxed_in": "r²SCAN", "starting_structure": "a calculated one from the Alexandria database"}, "ground_state": {"method": "r²SCAN", "program": "dft", "energy_above_hull_meV_per_atom": 107, "magnetic_order": "none"}, "notes_on_the_results": {"notes": ["The plasma frequency is 6.19 eV at 10° from c, 3.62 along b and 3.59 at 10° from the normal to the bc plane, with a root mean square of 4.63. On their own k-mesh, these sums have 0.26 states per eV and atom at the Fermi level.", "The resistivity times λ is 13.0 × 10⁻¹⁶ Ω m² at 11° from c, 27.8 along b and 31.4 at 11° from the normal to the bc plane, with a harmonic mean of 20.8."]}, "run_times": {"this_property": ["r²SCAN single point with band energies, 7 runs (8 atoms, 256 k-points): from 6 s (bands at 121 k-points) to 40 s (bands at 2,532 k-points) on 16 vCPUs (AMD EPYC), summing to 2.1 min.", "BoltzTraP2, band interpolation and Boltzmann transport, 4 runs (8 atoms, 4 bands): from 9 s (121 irreducible k-points) to 34 s (2,532 irreducible k-points) on 4 vCPUs (Intel Xeon), summing to 61 s.", "Together these used 37 vCPU-minutes."]}}